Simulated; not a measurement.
{"formula": "K5LaO4", "space_group": "Immm", "property": "spin–orbit splittings at the band edges", "method": {"name": "r²SCAN with spin–orbit coupling", "program": "dft", "known_error": "In our tests on 11 semiconductors with no atom heavier than tellurium, r²SCAN's split-off energies were typically 5% under the measured ones (in Carrier and Wei, arXiv:cond-mat/0403409), while its gaps are usually too narrow, and its spin splittings have had only one test against measurement (Sakano et al., arXiv:1205.3005)."}, "notes": ["The bands, and so the gap, were made self-consistent with spin–orbit coupling, with no atom moved.", "The crystal has an inversion, which with time reversal keeps every level twofold, so no band's spins are split.", "Coordinates of k are in the reciprocal axes of the conventional cell.", "The remaining notes are on the crystal's structure and ground state.", "The gap in r²SCAN is typically 20 to 30% too narrow, by our tests."], "caution": "The crystal's structure or ground state is in some doubt; see the notes after the results.", "values": {"r²SCAN_gap_without_the_coupling_eV": 2.04, "r²SCAN_gap_with_the_coupling_eV": 2.03, "valence_top_at": "near k = (0.49, 0.01, 0.56)", "conduction_bottom_at": "Γ", "valence_spin_splitting_meV": 0, "valence_spin_splitting_coefficient_α_eV_Å": 0, "conduction_spin_splitting_meV": 0, "conduction_spin_splitting_coefficient_α_eV_Å": 0}, "structure": {"cell": {"a": 3.87, "b": 7.171, "c": 15.177}, "sites": [["K", "2a", 0, 0, 0], ["K", "8l", 0, 0.237, 0.3308], ["La", "2d", 0.5, 0, 0.5], ["O", "4h", 0, 0.2239, 0.5], ["O", "4j", 0.5, 0, 0.3336]], "relaxed_in": "r²SCAN", "starting_structure": "a calculated one from the Alexandria database"}, "ground_state": {"method": "r²SCAN", "program": "dft", "energy_above_hull_meV_per_atom": 64, "magnetic_order": "none"}, "notes_on_the_results": {"notes": ["Without the coupling, neither edge is a threefold level that lies clear of the other bands, so no split-off energy is given.", "The remaining notes are on the crystal's structure and ground state.", "The crystal's relaxation moved far from the starting structure.", "The crystal's relaxation began in space group C2/m with 10 atoms in the primitive cell, and ended within 0.03 Å of the higher symmetry of space group Immm."]}, "run_times": {"this_property": ["r²SCAN+SOC single point with band energies (10 atoms, 48 k-points, with a search for the band edges over many further k-points): 7 s on 16 vCPUs (AMD EPYC)."]}}